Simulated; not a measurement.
{"formula": "Cs2AgBr3Cl", "space_group": "Amm2", "property": "electric field gradients and quadrupole couplings", "method": {"name": "r²SCAN+rVV10", "program": "dft", "known_error": "In our tests on 74 crystals, none a known magnet or with a U, 83 quadrupole couplings lay typically 10% from the measured ones, but small ones can be far off, and in four salts with nearly degenerate d orbitals Fe's Mössbauer splittings were mostly 1.6 to 3 times too large."}, "notes": ["The gradients are for atoms at rest. Vzz is the tensor's principal value of largest size. A coupling is the size of eQVzz/h, for the isotope's tabulated quadrupole moment Q (Stone, IAEA, INDC(NDS)-0833, 2021). A site's number counts its element's sites in the structure's order.", "The gradients are those of the magnetic state, whose order, uneven filling of the orbitals or slight distortion can give a site a gradient or an asymmetry that the structure's symmetry forbids. Where it makes a site's atoms differ, the largest is given. An NQR line leaves out the hyperfine field of that order, which would split it.", "The remaining notes are on the crystal's structure and ground state.", "r²SCAN+rVV10 can choose the wrong magnetic order, or give one to a crystal that really has none."], "caution": "Some of these results are doubtful; see the notes after them.", "structure": {"cell": {"a": 4.635, "b": 10.796, "c": 11.273}, "sites": [["Cs", "4d", 0, 0.2394, 0], ["Ag", "2b", 0.5, 0, 0.2522], ["Br", "2b", 0.5, 0, 0.48], ["Br", "4e", 0.5, 0.24, 0.2508], ["Cl", "2b", 0.5, 0, 0.0337]], "relaxed_in": "r²SCAN+rVV10", "starting_structure": "a calculated one from the Open Quantum Materials Database"}, "values": {"sites": {"Cs": {"Vzz_1e21_V_per_m2": -2.53, "asymmetry": 0.82, "isotope": "133Cs", "quadrupole_coupling_size_MHz": 0.21, "highest_NQR_line_MHz": 0.042}, "Ag": {"Vzz_1e21_V_per_m2": 6.1, "asymmetry": 0.13}, "Br1": {"Vzz_1e21_V_per_m2": 34.6, "asymmetry": 0.18, "isotope": "79Br", "quadrupole_coupling_size_MHz": 258, "highest_NQR_line_MHz": 130}, "Br2": {"Vzz_1e21_V_per_m2": 32.3, "asymmetry": 0.18, "isotope": "79Br", "quadrupole_coupling_size_MHz": 241, "highest_NQR_line_MHz": 121}, "Cl": {"Vzz_1e21_V_per_m2": 13.7, "asymmetry": 0.23, "Vzz_axis": "along c (towards a neighbouring Ag)", "isotope": "35Cl", "quadrupole_coupling_size_MHz": 27.1, "highest_NQR_line_MHz": 13.7}}}, "ground_state": {"method": "r²SCAN+rVV10", "program": "dft", "energy_above_hull_meV_per_atom": 80, "magnetic_order": "antiferromagnetic"}, "notes_on_the_results": {"notes": ["By Löwdin's projections, Cl's p orbital along the axis of Vzz holds 1.71 electrons, and the two across it 1.87 each on average. These counts move charge from anions to cations, so they compare only between sites with like neighbours, and to about 0.03 electron. In our tests an imbalance of under 0.2 electron followed the gradient poorly.", "Where the asymmetry is near 1, Vzz's sign and axis say little.", "The remaining notes are on the crystal's structure and ground state.", "Where a spin is spread over several atoms, as here, the gap in r²SCAN+rVV10 was typically about half of HSE06's in our tests."]}, "run_times": {"this_property": ["r²SCAN+rVV10 single point with electric field gradients (14 atoms, 4×4×4 k-mesh, spin-polarised): 55 s on 16 vCPUs (Intel Xeon).", "r²SCAN+rVV10 single point (14 atoms, 4×4×4 k-mesh, spin-polarised): 81 s on 16 vCPUs (Intel Xeon).", "Together these used 36 vCPU-minutes."]}}